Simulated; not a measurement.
{"formula": "Pb2SeS", "space_group": "R-3m", "property": "band gap", "method": {"name": "HSE06, without phonons or spin–orbit coupling, but for the values that name the coupling", "program": "dft", "known_error": "In our tests on 56 compounds of Tl, Pb or Bi, HSE06 without spin–orbit coupling missed the measured gap by 0.5 eV on average, and was usually too wide."}, "notes": ["The change that spin–orbit coupling makes to the gap is from HSE06 made self-consistent with it.", "The gap with the coupling is the one to compare with measurement.", "In our tests on 16 gaps under 4 eV, HSE06 with the coupling was 0.2 eV narrower than measured on average, and it can be 1 eV narrower in an ionic crystal.", "Coordinates of k are in the reciprocal axes of the conventional cell.", "The remaining notes are on the crystal's structure and ground state.", "The ground state's two gaps alone don't show whether spin–orbit coupling has inverted the bands."], "caution": "Some of these results are doubtful; see the notes after them.", "values": {"band_gap_eV": 0.76, "gap_type": "direct", "valence_top_at": "Γ", "conduction_bottom_at": "Γ", "least_direct_gap_eV": 0.76, "band_gap_with_spin_orbit_eV": 0.22, "least_direct_gap_with_spin_orbit_eV": 0.22}, "measured": ["Measured on PbS0.5Se0.5 (alloy, Fm-3m): band gap 0.33 eV (300 K)."], "structure": {"cell": {"a": 4.272, "c": 20.928}, "sites": [["Pb", "6c", 0, 0, 0.2469], ["Se", "3a", 0, 0, 0], ["S", "3b", 0, 0, 0.5]], "relaxed_in": "r²SCAN+rVV10", "starting_structure": "a calculated one from the Materials Project"}, "ground_state": {"method": "r²SCAN+rVV10", "program": "dft", "energy_above_hull_meV_per_atom": 4, "band_gap_eV": 0.57, "band_gap_with_spin_orbit_eV": 0.06, "magnetic_order": "none"}, "notes_on_the_results": {"notes": ["The conduction bands are as low at the zone-boundary point k = (0, 0.5, 1), to within 0.01 eV.", "In so narrow a gap the coupling may have inverted the bands, which this calculation doesn't check.", "The remaining notes are on the crystal's structure and ground state.", "Learned potentials relaxed some other structures of this formula and put them higher, and DFT didn't calculate them, so one may still be lower."]}, "run_times": {"this_property": ["HSE06 single point with band energies (4 atoms, 196 k-points, bands at 2 k-points): 19 s on 16 vCPUs (AMD EPYC).", "HSE06+SOC single point with band energies, 3 runs (4 atoms, 196 k-points): from 2.1 min (bands at 3 k-points) to 3.3 min (bands at 1 k-point) on 16 vCPUs (Intel Xeon), summing to 8.2 min.", "Together these used 2.3 vCPU-hours."]}}